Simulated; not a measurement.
{"material": "amorphous Ge₁₆Te₅₀S₃₄", "nominal_atomic_percent": {"Ge": 16.0, "S": 34.0, "Te": 50.0}, "how_its_cells_were_made": "A learned potential (a NEP) cooled 6 melts of about 100 atoms (starting temperature 1200 K) at 0.7 K/ps, under 0.3 GPa, and another, PET-MAD, annealed them. VASP, in r²SCAN+rVV10 without spin, then relaxed each glass's atoms and volume at 0 K. The melts were cooled under a load, which was chosen to bring six trial glasses near their measured densities. So fast a quench leaves more disorder than a real glass has, and the composition may really crystallise or unmix.", "caution": "Some of these results are doubtful; see the notes after them.", "cell": "Number 1 of 6. One cell's values scatter about the glass's.", "atoms_in_the_cell": {"Ge": 16, "S": 34, "Te": 50}, "structure": {"method": "A learned potential's quench, last relaxed in r²SCAN+rVV10 by our DFT code.", "cubic_cell_side_angstrom": 14.919, "positions_angstrom": {"Ge": [[7.25, 10.96, 11.83], [9.99, 10.93, 10.97], [5.06, 12.06, 5.98], [8.39, 7.75, 7.16], [13.37, 7.04, 10.15], [5.68, 6.8, 6.76], [3.02, 11.19, 8.53], [8.06, 8.38, 1.71], [6.0, 10.44, 3.68], [3.03, 5.56, 6.97], [7.06, 10.72, 0.36], [1.1, 8.32, 8.23], [2.31, 10.06, 14.68], [10.9, 8.61, 8.35], [3.53, 10.76, 12.02], [1.69, 7.44, 2.02]], "S": [[7.64, 5.87, 6.21], [3.65, 11.75, 14.0], [6.44, 8.81, 7.29], [11.46, 10.54, 9.32], [2.47, 12.05, 10.53], [7.15, 12.23, 13.67], [5.52, 11.46, 1.77], [9.27, 7.37, 9.18], [7.09, 11.81, 5.11], [4.04, 10.45, 4.78], [0.27, 10.67, 0.25], [3.22, 8.97, 8.52], [2.29, 9.02, 12.66], [4.61, 5.89, 8.51], [4.07, 6.57, 5.26], [0.38, 8.13, 10.33], [8.8, 9.35, 12.0], [12.7, 7.35, 7.99], [0.97, 6.28, 7.27], [10.05, 8.93, 6.28], [8.25, 12.18, 10.25], [1.09, 8.3, 4.01], [2.69, 5.49, 2.51], [6.83, 8.38, 3.6], [4.04, 14.04, 5.83], [12.04, 7.91, 11.63], [14.88, 7.09, 0.69], [5.42, 9.89, 11.17], [11.01, 12.16, 12.55], [3.34, 8.69, 1.18], [8.95, 10.46, 1.52], [2.78, 3.33, 6.79], [6.76, 8.56, 14.79], [5.11, 11.91, 8.19]], "Te": [[7.41, 0.95, 12.73], [4.55, 6.64, 12.38], [4.52, 2.65, 0.35], [13.68, 5.72, 2.37], [14.78, 13.48, 12.75], [9.17, 14.14, 3.62], [8.8, 2.68, 6.29], [14.11, 13.27, 10.1], [1.4, 12.09, 6.72], [12.21, 3.37, 4.24], [10.18, 3.24, 10.2], [0.33, 4.96, 12.62], [2.02, 12.3, 2.47], [9.68, 6.45, 1.88], [4.08, 2.43, 11.07], [7.82, 1.37, 9.97], [10.5, 2.4, 12.82], [13.95, 9.59, 13.12], [2.3, 4.34, 0.4], [11.55, 14.24, 10.06], [11.98, 1.64, 8.61], [14.71, 3.29, 5.3], [13.77, 2.26, 1.45], [14.82, 0.84, 6.66], [14.21, 14.2, 4.48], [10.9, 4.45, 6.55], [5.47, 14.72, 11.07], [13.85, 4.5, 10.3], [10.76, 6.86, 14.17], [12.7, 14.72, 0.84], [10.96, 11.98, 3.86], [11.95, 4.42, 14.09], [7.41, 1.94, 2.92], [12.33, 12.7, 6.09], [1.65, 1.44, 10.32], [6.71, 0.04, 1.07], [10.3, 0.35, 6.15], [6.68, 4.38, 0.21], [0.23, 1.34, 12.69], [3.76, 14.38, 3.44], [9.97, 0.2, 0.97], [1.7, 14.4, 0.71], [4.84, 2.69, 3.77], [6.66, 4.94, 12.45], [14.45, 10.04, 7.04], [2.64, 5.17, 11.01], [5.09, 2.67, 6.62], [1.16, 1.28, 2.84], [11.65, 10.51, 14.2], [13.62, 7.84, 4.15]]}}, "density": {"method": "The volume that VASP's r²SCAN+rVV10 gave after the learned potential's quench.", "known_error": "It was about 4% under the measured density in 32 chalcogenide glasses and films.", "g_per_cm3": 4.32}, "thermal_conductivity": {"method": "Calculated by the harmonic theory of Allen and Feldman, in r²SCAN+rVV10 without spin, by our plane-wave PAW DFT code. That relaxed the cell's atoms again at its volume, to 0.003 eV/Å, and found its force constants by perturbation theory, at 300 eV and Γ. They were interpolated to 4×4×4 wavevectors, with the long-ranged forces of the Born charges. A mode's diffusivity sums its couplings to the others by the heat flux, and we gave that sum's delta function a Gaussian's standard deviation of 0.4 meV, which is four spacings of the lower half of the modes. The modes have Bose–Einstein statistics, and the structure is frozen at every temperature. Anharmonicity, the long free paths of sound waves, any electrons' heat and a film's interfaces are left out.", "known_error": "It usually reads low, and it failed its check on changes. For about 35 chalcogenide glasses and films at room temperature, it gave a median of about 0.75 of the measured value, and 0.6 to 1.15 for eight in ten. Most bulk selenides read about 0.7, as did Ge₂Sb₂Te₅, the best-measured film, while one laboratory's films and two Te-rich glasses mostly read high. It followed the changes among bulk Ge–Ga–Se glasses, but among like tellurides it did worse than assuming none. Other temperatures are unchecked, and many such glasses soften or crystallise below 600 K.", "at_300_k_w_per_m_k": 0.121, "along_x_y_and_z_at_300_k_w_per_m_k": [0.153, 0.0867, 0.123], "by_temperature_w_per_m_k": {"100 K": 0.109, "150 K": 0.115, "200 K": 0.118, "250 K": 0.12, "300 K": 0.121, "400 K": 0.122, "500 K": 0.122, "600 K": 0.123}}, "dielectric_response": {"method": "Perturbation theory in r²SCAN+rVV10 by our DFT code, on one shifted k-point, with the ions' part from the harmonic modes at Γ. One soft mode can dominate that part in a cell.", "known_error": "These weren't checked against measurements, and defect levels in a quenched cell's gap can inflate them. In 99 chalcogenide cells the electronic constant was a median 6% above that of a method in VASP, and the static one 9%. In this cell, the program warned that the k-points may be too few for this response.", "electronic_dielectric_constant": 9.49, "static_dielectric_constant": 18.8, "mean_born_charges_e": {"Ge": 2.85, "S": -1.59, "Te": 0.17}}, "notes_on_the_results": {"caution": ["Some or all of this glass's cells have partly unmixed, into domains about as wide as a cell. So the values can depend on the cell's size, and needn't be a uniform glass's. "]}, "run_times": ["r²SCAN+rVV10 relaxation, perturbation theory with a field and Allen–Feldman sums in our DFT code (100 atoms): 961 s on 16 vCPUs (AMD EPYC)."]}